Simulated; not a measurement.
{"formula": "V3O4F2", "space_group": "P2_1", "property": "orbital make-up of the electronic states", "method": {"name": "r²SCAN+U (U = 1 eV on V), with Löwdin's projections of the states", "program": "our DFT code", "known_error": "In our tests on eleven compounds of Cr to Ni, VASP's U, which acts on other orbitals than our DFT code's, gave the d states 1 to 9 points more of the valence edge, in one made the lowest empty state another band's, and moved the d states' centre up by up to 0.4 eV and the anion's p down by up to 0.6 in the five where those were compared, while another choice of orbitals often changes a share by 10 to 60% of itself."}, "notes": ["Our DFT code projects the states on free atoms' orbitals, made orthogonal by Löwdin's method, and our own script averages over energy, so counts and shares are approximate.", "A shell's centre is the mean energy of the middle 80% of its filled states, over all its element's atoms, and its marks are the means around their 10% and 90% points. Its count includes its share of the bonds, so a formally empty shell has one too.", "What a shell has below the lowest energy that is counted, as in the 2s bands of N, O and F, is left out, so its count can be short.", "Energies are from the valence-band top, and states are counted down to −12 eV. A shell may have gaps between its marks, so its centre is a mean and needn't be a level. Weight in a distant band can pull a mark far out, and the centre too.", "The U lowers the filled states of the shell that it acts on and raises the empty ones, so these figures depend on its size.", "The shares of the highest filled and the lowest empty state are means over any states that are degenerate with them. Those within 0.3 eV can differ, since a flatter band nearby can outweigh that state.", "The rest of the states lies in shells that aren't named, such as most elements' outer s, or in no orbital, as between the atoms. Most metals' empty p shells aren't projected on, so their neighbours' counts and shares take in part of that weight.", "The remaining notes are on the crystal's structure and ground state.", "In our tests on oxides, the gap in r²SCAN with a U missed measured ones by 0.5 eV on average, and was about as often too wide as too narrow.", "r²SCAN+U can choose the wrong magnetic order, or give one to a crystal that really has none."], "caution": "The crystal's structure or ground state is in some doubt; see the notes after the results.", "values": {"filled_shells": {"V 3d": {"electrons_per_atom": 3.0, "centre_eV": -3.01, "lower_mark_eV": -6.8, "upper_mark_eV": -0.5}, "O 2p": {"electrons_per_atom": 4.9, "centre_eV": -4.48, "lower_mark_eV": -6.4, "upper_mark_eV": -2.7}, "F 2p": {"electrons_per_atom": 5.6, "centre_eV": -6.55, "lower_mark_eV": -7.7, "upper_mark_eV": -4.6}}, "shares_within_0.3_eV_of_the_valence_band_top_percent": {"V 3d": 79, "O 2p": 17, "F 2p": 3, "the rest": 1}, "shares_within_0.3_eV_of_the_conduction_band_bottom_percent": {"V 3d": 84, "O 2p": 13, "F 2p": 2, "the rest": 2}, "shares_of_the_highest_filled_state_percent": {"V 3d": 78, "O 2p": 18, "F 2p": 3, "the rest": 1}, "shares_of_the_lowest_empty_state_percent": {"V 3d": 83, "O 2p": 14, "F 2p": 1, "the rest": 2}, "other_spins_edge_below_the_valence_band_top_eV": 2.18, "other_spins_edge_above_the_conduction_band_bottom_eV": 1.24, "top_and_bottom_have_opposite_spins": false}, "structure": {"cell": {"a": 5.512, "b": 4.57, "c": 7.583, "beta": 92.97}, "sites": [["V", "2a", 0.0823, 0, 0.3473], ["V", "2a", 0.2675, 0.539, 0.0054], ["V", "2a", 0.3929, 0.0452, 0.6891], ["O", "2a", 0.1207, 0.8288, 0.5741], ["O", "2a", 0.2113, 0.3213, 0.7734], ["O", "2a", 0.2908, 0.7121, 0.2354], ["O", "2a", 0.444, 0.8323, 0.8943], ["F", "2a", 0.0569, 0.2142, 0.1], ["F", "2a", 0.3914, 0.2278, 0.4417]], "relaxed_in": "r²SCAN+U (U = 1 eV on V)", "starting_structure": "a calculated one from the Materials Project"}, "ground_state": {"method": "r²SCAN+U", "program": "our DFT code", "energy_above_hull_meV_per_atom": 9, "magnetic_order": "ferromagnetic"}, "notes_on_the_results": {"notes": ["The remaining notes are on the crystal's structure and ground state.", "Another structure of this formula, one from the Materials Project in space group Pmn2_1, lies 8 meV per atom below the crystal.", "The electrons with a U may settle in several states, and this is the lowest that a search found in this cell."]}, "run_times": {"this_property": ["Our DFT code, r²SCAN+U single point with density of states (18 atoms, 168 k-points, 960-point k-mesh for the density of states, spin-polarised): 2.8 min on 16 vCPUs (AMD EPYC)."]}}